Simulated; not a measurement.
{"formula": "BaMoO4", "space_group": "I4_1/amd", "property": "phonon spectrum", "method": {"name": "harmonic phonons by finite displacements in r²SCAN", "program": "The DFT code for the forces and phonopy 4.13 for the interpolation, with our own scripts for the force constants and sums", "known_error": "In our tests of r²SCAN on insulators without moments, the highest optical frequency at Γ, without any longitudinal shift, was typically 1.3% from the measured one (91 crystals) and the entropy at 298 K 1.2% (62), with nine in ten within about 6 and 4%, but one soft polar mode was 30% too low."}, "notes": ["The force constants are from frozen waves at 4 distinct wavevectors, on a superlattice that is at least 13 Å across.", "The LO–TO splitting is from Born charges and ε∞ found by perturbation theory with r²SCAN.", "The optical frequencies at Γ are without the shift of the longitudinal modes.", "The sums over the modes are given whether or not the crystal survives to each temperature, and leave out anharmonicity and thermal expansion.", "An instability between the calculated wavevectors could be missed, as could a weak one to a uniform strain.", "The Debye temperature is that of a Debye spectrum with the same mean frequency, and can lie far from the usual one, which rests on the sound waves.", "The dispersion's lines are in the reciprocal axes of the conventional cell, and run from Γ up to the wave that doubles the primitive cell. A point with * is interpolated, which is least sure for the lowest branches, and can make a real mode imaginary. At ζ = 0 the longitudinal modes have their shift for that direction.", "Wavevectors q are in the reciprocal axes of the conventional cell.", "The remaining notes are on the crystal's structure and ground state.", "In a wide-gap oxide of Ti, V, Nb, Ta, Mo or W, the gap in r²SCAN is typically 0 to 15% below the measured edge of absorption, by our tests."], "caution": "The crystal's structure or ground state is in some doubt; see the notes after the results.", "values": {"has_imaginary_modes": false, "highest_frequency_cm-1": 928, "optical_frequencies_at_gamma_cm-1": [56, 66, 66, 80, 103, 103, 111, 111, 111, 140, 149, 154, 154, 176, 176, 277, 290, 290, 315, 329, 331, 331, 350, 366, 381, 822, 825, 825, 835, 835, 835, 921, 924], "highest_longitudinal_frequency_at_gamma_cm-1": 926, "frequencies_at_zone_boundary_cm-1": {"q = (0, 0, 1)": [15, 15, 61, 61, 83, 83, 103, 103, 105, 105, 108, 108, 145, 145, 165, 165, 169, 169, 290, 290, 292, 292, 322, 322, 346, 346, 377, 377, 818, 818, 848, 848, 870, 870, 921, 921], "q = (1/2, 0, 1/2)": [38, 55, 79, 79, 81, 86, 92, 96, 116, 120, 121, 122, 138, 141, 158, 161, 169, 182, 284, 294, 301, 304, 315, 322, 339, 340, 363, 393, 818, 826, 829, 834, 846, 913, 923, 924], "q = (1/2, 1/2, 0)": [48, 48, 83, 83, 90, 90, 90, 90, 101, 101, 115, 115, 147, 147, 160, 160, 164, 164, 292, 292, 303, 303, 313, 313, 354, 354, 370, 370, 828, 828, 832, 832, 884, 884, 921, 921]}, "dispersion_cm-1": {"(ζ, 0, 0)": {"ζ = 0": [0, 0, 0, 56, 66, 66, 80, 103, 103, 111, 111, 136, 140, 149, 154, 154, 176, 191, 277, 290, 297, 315, 329, 331, 331, 350, 366, 381, 822, 825, 835, 835, 835, 910, 921, 924], "ζ = 1/2*": [8, 45, 56, 77, 80, 84, 93, 96, 105, 108, 110, 119, 144, 147, 159, 159, 168, 172, 283, 291, 302, 307, 309, 328, 340, 360, 362, 381, 823, 827, 830, 843, 854, 900, 920, 923], "ζ = 1": [15, 15, 61, 61, 83, 83, 103, 103, 105, 105, 108, 108, 145, 145, 165, 165, 169, 169, 290, 290, 292, 292, 322, 322, 346, 346, 377, 377, 818, 818, 848, 848, 870, 870, 921, 921]}, "(ζ, ζ, 0)": {"ζ = 0": [0, 0, 0, 56, 66, 66, 80, 103, 103, 111, 111, 136, 140, 149, 154, 154, 176, 191, 277, 290, 297, 315, 329, 331, 331, 350, 366, 381, 822, 825, 835, 835, 835, 910, 921, 924], "ζ = 1/4*": [33, 34, 52, 69, 72, 74, 85, 103, 106, 108, 109, 131, 141, 149, 153, 155, 170, 183, 281, 293, 301, 308, 320, 325, 337, 358, 364, 378, 823, 828, 832, 836, 852, 905, 921, 923], "ζ = 1/2": [48, 48, 83, 83, 90, 90, 90, 90, 101, 101, 115, 115, 147, 147, 160, 160, 164, 164, 292, 292, 303, 303, 313, 313, 354, 354, 370, 370, 828, 828, 832, 832, 884, 884, 921, 921]}, "(0, 0, ζ)": {"ζ = 0": [0, 0, 0, 56, 66, 66, 80, 103, 103, 111, 111, 111, 140, 154, 154, 176, 176, 211, 277, 290, 290, 315, 329, 331, 331, 361, 366, 381, 822, 825, 825, 835, 835, 921, 924, 926], "ζ = 1/2*": [36, 36, 51, 51, 73, 85, 85, 109, 110, 120, 123, 123, 131, 160, 160, 160, 181, 181, 281, 293, 293, 305, 322, 322, 331, 340, 363, 399, 823, 827, 827, 834, 834, 915, 922, 926], "ζ = 1": [15, 15, 61, 61, 83, 83, 103, 103, 105, 105, 108, 108, 145, 145, 165, 165, 169, 169, 290, 290, 292, 292, 322, 322, 346, 346, 377, 377, 818, 818, 848, 848, 870, 870, 921, 921]}}, "density_of_states": {"bin_width_cm-1": 50, "percent_of_modes": [3, 19, 16, 12, 0, 8, 13, 7, 0, 0, 0, 0, 0, 0, 0, 0, 12, 2, 8]}, "mean_frequency_cm-1": 338, "mean_frequency_by_element_cm-1": {"Ba": 103, "Mo": 292, "O": 408}, "debye_temperature_of_the_mean_frequency_K": 648, "widest_gap_cm-1": 417, "branch_groups": [{"branches": 18, "range_cm-1": [0, 211], "kinetic_energy_percent": {"O": 46, "Ba": 33, "Mo": 21}}, {"branches": 10, "range_cm-1": [277, 400], "kinetic_energy_percent": {"O": 89, "Mo": 10}}, {"branches": 8, "range_cm-1": [817, 928], "kinetic_energy_percent": {"O": 84, "Mo": 15}}], "zero_point_energy_meV_per_atom": 62.9, "vibrational_free_energy_meV_per_atom": {"50 K": 62, "100 K": 59, "200 K": 44, "298 K": 20, "600 K": -88, "1000 K": -286}, "vibrational_entropy_J_per_K_mol_atoms": {"50 K": 3.5, "100 K": 9.5, "200 K": 19.3, "298 K": 26.5, "600 K": 41.4, "1000 K": 53.4}, "isochoric_heat_capacity_J_per_K_mol_atoms": {"50 K": 6.1, "100 K": 11.5, "200 K": 16.7, "298 K": 19.3, "600 K": 22.9, "1000 K": 24.1}, "isochoric_specific_heat_at_298_K_J_per_g_K": 0.39, "mean_on_site_force_constant_N_per_m": {"Ba": 101, "Mo": 983, "O": 244}, "rms_displacement_along_one_axis_at_298_K_Å": {"Ba": 0.121, "Mo": 0.118, "O": 0.155}, "rms_displacement_along_one_axis_at_0_K_Å": {"Ba": 0.039, "Mo": 0.039, "O": 0.071}, "rms_displacement_by_axis_at_298_K_Å": {"Ba": {"c": 0.086, "perpendicular to c": 0.134}, "Mo": {"c": 0.084, "perpendicular to c": 0.131}, "O": {"c": 0.123, "perpendicular to c": 0.169}}}, "measured": ["Measured on BaMoO4 (I41/a): Debye temperature 295 K (calorimetric, relaxation calorimetry at very low temperatures).", "Measured on BaMoO4 (I41/a): heat capacity 114.7 J/(mol K), or 19.12 J/(K·mol of atoms) (298 K).", "Measured on BaMoO4 (I41/a): heat capacity 114.7 J/(mol K) (298 K).", "Measured on BaMoO4 (I41/a): highest zone-centre phonon 892 cm⁻¹ (spontaneous Raman).", "Measured on BaMoO4 (I41/a): standard entropy 34.5 cal/(mol K) (298 K).", "Measured on BaMoO4 (I41/a): standard entropy 33 cal/(mol K) (298 K).", "Measured on BaMoO4 (I41/a): standard entropy 144.3 J/(mol K) (298 K)."], "structure": {"origin_choice": 2, "cell": {"a": 8.018, "c": 7.14}, "sites": [["Ba", "4a", 0, 0.75, 0.125], ["Mo", "4b", 0, 0.25, 0.375], ["O", "16h", 0, 0.076, 0.2227]], "relaxed_in": "r²SCAN", "starting_structure": "a calculated one from the Open Quantum Materials Database"}, "ground_state": {"method": "r²SCAN", "program": "dft", "energy_above_hull_meV_per_atom": 35, "magnetic_order": "none"}, "notes_on_the_results": {"notes": ["The zone's boundary is listed only where a wave doubles the cell. The softest mode there has 51% of its kinetic energy on Ba, 30% on Mo and 19% on O, and moves the atoms mostly perpendicular to c.", "The remaining notes are on the crystal's structure and ground state.", "The crystal lies 35 meV per atom above another structure of this formula, a measured one (COD 2300459) in space group I4_1/a."]}, "run_times": {"this_property": ["r²SCAN single point, 9 runs (12 atoms, 4×4×4 k-mesh): 11 to 23 s each on 4 vCPUs (AMD EPYC), summing to 3.1 min.", "r²SCAN single point, 19 runs (24 atoms, 32 k-points): 8 to 18 s each on 16 vCPUs (AMD EPYC), summing to 4.8 min.", "r²SCAN DFPT permittivity and Born charges with their ground state (12 atoms, 45 k-points, further k-points of its own for the field's response): 9 s on 16 vCPUs (AMD EPYC).", "phonopy, phonon spectrum and thermal properties from given force constants (12 atoms): 3 s on 4 vCPUs (AMD EPYC).", "phonopy, phonon density of states from given force constants (12 atoms): 2 s on 4 vCPUs (AMD EPYC).", "phonopy, phonon dispersion from given force constants (12 atoms): 2 s on 4 vCPUs (AMD EPYC).", "Together these used 91 vCPU-minutes."]}}